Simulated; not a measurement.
{"formula": "AgZn2BO4", "space_group": "I-42m", "property": "piezoelectric response", "method": {"name": "r²SCAN, from the Berry phases and stresses of strained cells, the Born charges and the vibrations at Γ, at 0 K", "program": "dft", "known_error": "In our tests of r²SCAN on three crystals like wurtzite, d₃₃ was 2 to 20% from the measured one, and a soft crystal's coefficients, or those whose electrons' and atoms' parts largely cancel, can be much further off."}, "notes": ["The coefficients are the independent ones of one domain, in Voigt's notation, with x along a and y in the plane of a and b. e is for a held strain, and d for a free crystal.", "The remaining notes are on the crystal's structure and ground state.", "r²SCAN puts Cu's and Ag's filled d levels too high, so such a compound's gap is typically 0.8 to 1.5 eV too narrow, and can close."], "structure": {"cell": {"a": 4.756, "c": 7.341}, "sites": [["Ag", "2a", 0, 0, 0], ["Zn", "4d", 0, 0.5, 0.25], ["B", "2b", 0, 0, 0.5], ["O", "8i", 0.1784, 0.1784, 0.3807]], "relaxed_in": "r²SCAN", "starting_structure": "a calculated one from the Alexandria database"}, "values": {"largest_longitudinal_e_C_per_m2": 0.52, "largest_longitudinal_d_pC_per_N": 4.3, "largest_shear_d_pC_per_N": 8.3, "size_of_hydrostatic_d_pC_per_N": 0.0, "largest_longitudinal_g_mV_m_per_N": 45.3, "largest_thickness_coupling_k2_percent": 1.1, "largest_shear_thickness_coupling_k2_percent": 4.6, "largest_clamped_film_e31f_C_per_m2": 0.54, "largest_harvesting_figure_GPa": 3.1, "e_C_per_m2": {"e14": -0.49, "e36": -0.37}, "d_pC_per_N": {"d14": -8.3, "d36": -5.5}, "elastic_constants_GPa": {"C11": 248, "C12": 160, "C13": 142, "C33": 165, "C44": 59.2, "C66": 67.5}}, "ground_state": {"method": "r²SCAN", "program": "dft", "energy_above_hull_meV_per_atom": 45, "magnetic_order": "none"}, "notes_on_the_results": {"notes": ["The longitudinal e is largest in size along (x, y, z) = (0.58, 0.58, 0.58), at −0.52 C/m². Of that, +0.72 comes from the electrons with the atoms held, and −1.24 from the atoms' shifts.", "A plate's most nearly longitudinal thickness vibration has a coupling k² of up to 1.1%, with the plate's normal along (x, y, z) = (0.56, 0.56, 0.61). Along it, the static permittivity with the cell held is 10.3, and the stiffness against stretching is 252 GPa. A shear thickness vibration's k² is up to 4.6%, with the normal along the lattice's [110]. Its motion is along (x, y, z) = (0.00, 0.00, 1.00), with an e of 0.49 C/m² in size and a stiffness at zero field of 59.2 GPa. The static permittivity along that normal is 9.5.", "In a film that its substrate holds in the plane, the transverse coefficient e₃₁,f, which is the charge on its faces for a stretch in the plane, is up to 0.54 C/m² in size, with the film's normal along (x, y, z) = (0.50, 0.62, 0.60). With that normal, e₃₁,f is +0.54 C/m² for a stretch along (x, y, z) = (0.80, −0.07, −0.60), against +0.48 for one across that. Of the +0.54, −0.73 comes from the electrons with the atoms held, and +1.27 from the atoms' shifts. The harvesting figure e₃₁,f²/ε is up to 3.1 GPa, with the normal along (x, y, z) = (0.51, 0.63, 0.59), where the film's relative permittivity is 10.4.", "In size, the largest longitudinal d is 4.3 pC/N, along (x, y, z) = (0.58, 0.58, 0.58). The largest voltage coefficient g of a plate with electrodes on its faces, which is d over the free crystal's permittivity, both along its normal, is 45.3 mV m/N, along (x, y, z) = (0.59, 0.59, 0.56). The largest shear coefficient of any cut is 8.3 pC/N in size, with the field along a, and the shear in the plane normal to the field. The crystal isn't polar, so an equal pressure on all sides gives no polarisation."]}, "run_times": {"this_property": ["r²SCAN DFPT Γ-point phonons, permittivity and Born charges with their ground state (8 atoms, 200 k-points, further k-points of its own for the field's response): 80 s on 4 vCPUs (Intel Xeon Platinum 8259CL).", "r²SCAN single point with Berry-phase polarisation, 5 runs (8 atoms, 7×7×7 k-mesh): 17 to 32 s each on 4 vCPUs (AMD EPYC), summing to 2.1 min.", "Together these used 14 vCPU-minutes."]}}